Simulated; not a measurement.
{"formula": "LaMg3Ag2", "space_group": "P6/mmm", "property": "relaxed structure and formation energy", "method": {"name": "r²SCAN", "program": "dft", "known_error": "On alloys and other crystals with few anions or none in our tests, it missed measured formation enthalpies by 0.05 eV per atom and volumes by 1.5% on average. Its competing phases and elements may have used one too. Put on one zero, their energies agreed within 0.13 meV per atom in nine of ten, but about one magnetic run in fifty ended in another state."}, "notes": ["A learned potential took the relaxation's first steps, and DFT finished it. No distortion of lower symmetry was looked for, except any that an order of spins or orbitals brings, so the crystal may be unstable against one.", "The hull is built from a list of measured and predicted phases of these elements, in the same method. Most of those were relaxed by a learned potential and then loosely by DFT, which in a few left the potential's cell as it was.", "In our tests the cohesive energies of 22 transition metals missed by 0.4 eV per atom on average, and a compound carries its elements' errors in proportion.", "The states at the Fermi level are averaged over about 0.1 eV.", "The formation energy is relative to double hcp La, hcp Mg and fcc Ag."], "structure": {"cell": {"a": 5.919, "c": 4.578}, "sites": [["La", "1a", 0, 0, 0], ["Mg", "3g", 0.5, 0, 0.5], ["Ag", "2c", "1/3", "2/3", 0]], "relaxed_in": "r²SCAN", "before_relaxation": {"source": "a calculated one from the Alexandria database", "space_group": "P6/mmm", "cell": {"a": 5.983, "c": 4.538}, "sites": [["La", "1a", 0, 0, 0], ["Mg", "3g", 0.5, 0, 0.5], ["Ag", "2c", "1/3", "2/3", 0]]}}, "values": {"formation_energy_eV_per_atom": -0.23, "energy_above_hull_meV_per_atom": 0, "cohesive_energy_eV_per_atom": 2.7, "band_gap_eV": 0.0, "states_at_fermi_level_per_eV_per_atom": 0.66, "unenhanced_sommerfeld_coefficient_mJ_per_K2_per_mol_of_atoms": 1.55, "density_g_per_cm3": 5.11, "volume_Å3_per_atom": 23.15, "magnetic_order": "none", "dimensions_of_bonding": 3, "is_polar": false, "nearest_neighbours_Å": {"Mg–Ag": 2.86, "La–Ag": 3.42}, "neighbours": {"La": "6 Ag at 3.42 Å and 12 Mg at 3.74 Å", "Mg": "4 Ag at 2.86 Å, 4 Mg at 2.96 Å and 4 La at 3.74 Å [icosahedron]", "Ag": "6 Mg at 2.86 Å, 3 La at 3.42 Å and 3 Ag at 3.42 Å"}, "lowest_mixture_of_other_formulas": [{"formula": "LaMg4Ag2", "space_group": "P4_2/mnm", "share_of_atoms": 0.583, "formation_energy_eV_per_atom": -0.213, "structure_is_from": "Alexandria"}, {"formula": "LaMg2Ag", "space_group": "Cmcm", "share_of_atoms": 0.222, "formation_energy_eV_per_atom": -0.238, "structure_is_from": "OQMD"}, {"formula": "LaMg2Ag4", "space_group": "I4/mmm", "share_of_atoms": 0.194, "formation_energy_eV_per_atom": -0.273, "structure_is_from": "OQMD"}], "energy_above_that_mixture_meV_per_atom": 0}, "notes_on_the_results": {"notes": ["Another structure of this formula, one from Alexandria in space group P6/mmm too, lies 1 meV per atom below the crystal, which counts as a tie, and has nearly the same volume.", "No lower state came from starting with parallel or opposed spins."]}, "run_times": {"relaxation_and_ground_state": ["The learned potential PET-MAD, first guess at the structure, which DFT may not use (6 atoms): 14 s on 4 vCPUs (AMD EPYC).", "r²SCAN single point, 9 runs: from 8 s (6 atoms, 288 k-points, light settings) to 33 s (12 atoms, 144 k-points, spin-polarised, light settings) on 4 vCPUs (AMD EPYC), summing to 2.5 min.", "r²SCAN relaxation (6 atoms, 392 k-points, 5 steps): 17 s on 4 vCPUs (AMD EPYC).", "r²SCAN single point with band energies (6 atoms, 441 k-points, bands at 148 k-points): 16 s on 4 vCPUs (AMD EPYC).", "Together these used 13 vCPU-minutes."]}}